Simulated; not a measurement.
{"formula": "YGaO3", "space_group": "Pnma", "property": "point defect", "of": {"defect": "interstitial H"}, "method": {"name": "HSE06 supercell at one k-point, with the atoms held where r²SCAN left them after a search in PBEsol, and corrected for its size", "program": "VASP 6.6.1, with our DFT code for the band gap and the permittivities, and pydefect 0.10.1 for the correction", "known_error": "Hydrogen's levels were 0.09 eV from measured ones on average in eight semiconductors, though in wide gaps it came out deep where a shallow state is also seen."}, "notes": ["Charges from +1 to −1 were calculated, in a supercell of 80 atoms whose images lie 10.5 Å apart. There, at one mean-value k-point, away from Γ, VASP relaxed twelve defect structures with PBEsol, and then, with r²SCAN, the best at each charge that the defect held. A relaxation stops, often at its first step in the second functional, once it is predicted to gain under 4 meV more in the first or 8 meV in the second, and that gain is counted. One that runs out of steps may have up to 50 meV left. The size correction (after Kumagai and Oba) uses a static permittivity of 17.5 to 19.9 by axis.", "Only its likeliest places were calculated, so a lower one may have been missed. Only the nearest neighbours are listed, so longer bonds may be left out.", "The remaining notes are on the crystal's structure and ground state.", "The gap in r²SCAN is typically 20 to 30% too narrow, by our tests."], "caution": "Some of these results are doubtful; see the notes after them.", "structure": {"cell": {"a": 5.536, "b": 7.545, "c": 5.256}, "sites": [["Y", "4c", 0.0671, 0.25, 0.4821], ["Ga", "4a", 0, 0, 0], ["O", "4c", 0.4651, 0.25, 0.6057], ["O", "8d", 0.197, 0.5543, 0.6952]], "relaxed_in": "r²SCAN", "starting_structure": "a calculated one from the Materials Cloud three-dimensional crystals database, as copied in the data set Massive Atomic Diversity"}, "values": {"host_band_gap_eV": 5.82, "stable_charges": [1, -1], "transition_levels": [{"charges": "+1/-1", "above_valence_band_eV": 4.8, "below_conduction_band_eV": 1.01}]}, "ground_state": {"method": "r²SCAN", "program": "our DFT code", "energy_above_hull_meV_per_atom": 31, "magnetic_order": "none"}, "notes_on_the_results": {"notes": ["VASP then ran HSE06 on four of the defect's structures and on the perfect cell, with the atoms held. Those are the states that were stable in r²SCAN or might become so, and the hybrid hasn't tested any other charge. The valence-band top is the perfect cell's highest level, moved by r²SCAN's step from its k-point to the true top, and the gap of 5.8 eV is HSE06's by our DFT code.", "As the Fermi level rises through the gap, the defect's charge goes from +1 to −1. (+1/−1) lies 4.80 eV above the valence-band top and 1.01 eV below the conduction-band bottom. It takes more than one electron at once (negative U), and there the charge 0 lies 1.00 eV higher by a hydrogen-like estimate.", "Counting from the valence-band top, the study from r²SCAN's energies, in the same gap, has (+1/−1) at 4.72 eV.", "At a charge of +1, it has 1 O at 0.98 Å. At a charge of −1, it has 2 Y at 1.89 to 1.96 Å and 2 O at 2.03 to 2.11 Å.", "HSE06 often makes so wide a gap too narrow, by a few tenths of an eV or, in the widest, by over 2 eV, so levels may lie further from one edge or both than is given, and one just inside the true gap may be missed."]}, "run_times": {"this_property": ["Our DFT code, r²SCAN single point (20 atoms, 54 k-points): 10 s on 4 vCPUs (AMD EPYC).", "Our DFT code, HSE06 single point with band energies (20 atoms, 24 k-points, bands at 2 k-points): 43 s on 16 vCPUs (AMD EPYC).", "Our DFT code, r²SCAN single point with band energies (20 atoms, 96 k-points, bands at 4 k-points): 16 s on 4 vCPUs (AMD EPYC).", "Our DFT code, r²SCAN DFPT Γ-point phonons, permittivity and Born charges with their ground state (20 atoms, 54 k-points, further k-points of its own for the field's response): 30 s on 16 vCPUs (AMD EPYC).", "pydefect, finite-size charge corrections, 18 runs: 2 to 3 s each on 4 vCPUs, summing to 48 s.", "Its runs, timed or not, include those on the perfect crystal, and the semilocal search for the defect's structures."]}}